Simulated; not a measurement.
{"formula": "Rb3ScNb2O8", "space_group": "P-3m1", "property": "orbital make-up of the electronic states", "method": {"name": "r²SCAN, with Löwdin's projections of the states", "program": "our DFT code", "known_error": "In our tests on 61 crystals, our DFT code and VASP agreed within 0.05 eV on a centre and 1 point on a share nine times in ten, but another choice of orbitals often changes a share by 10 to 60% of itself, and typically moves a centre by 0.1 eV, or by 0.3 for an early metal's d and 0.7 for a metal's p."}, "notes": ["Our DFT code projects the states on free atoms' orbitals, made orthogonal by Löwdin's method, and our own script averages over energy, so counts and shares are approximate.", "A shell's centre is the mean energy of the middle 80% of its filled states, over all its element's atoms, and its marks are the means around their 10% and 90% points. Its count includes its share of the bonds, so a formally empty shell has one too.", "What a shell has below the lowest energy that is counted, as in the 2s bands of N, O and F, is left out, so its count can be short.", "Energies are from the valence-band top, and states are counted down to −12 eV, or −17 for Rb 4p. A shell may have gaps between its marks, so its centre is a mean and needn't be a level. Weight in a distant band can pull a mark far out, and the centre too.", "The shares of the highest filled and the lowest empty state are means over any states that are degenerate with them. Those within 0.3 eV can differ, since a flatter band nearby can outweigh that state.", "The rest of the states lies in shells that aren't named, such as most elements' outer s, or in no orbital, as between the atoms. Most metals' empty p shells aren't projected on, so their neighbours' counts and shares take in part of that weight.", "The d shell of Sc is wide enough to take in part of the neighbours' states, so its weight in the filled states can be too high.", "These states are calculated without spin–orbit coupling, which would split Rb 4p.", "The remaining notes are on the crystal's structure and ground state.", "In a wide-gap oxide of Ti, V, Nb, Ta, Mo or W, the gap in r²SCAN is typically 0 to 15% below the measured edge of absorption, by our tests."], "values": {"filled_shells": {"Rb 4p": {"electrons_per_atom": 6.0, "centre_eV": -8.72, "lower_mark_eV": -8.9, "upper_mark_eV": -8.6}, "Sc 3d": {"electrons_per_atom": 1.1, "centre_eV": -2.34, "lower_mark_eV": -3.2, "upper_mark_eV": -1.0}, "Nb 4d": {"electrons_per_atom": 2.8, "centre_eV": -2.61, "lower_mark_eV": -3.3, "upper_mark_eV": -1.8}, "O 2p": {"electrons_per_atom": 4.9, "centre_eV": -1.49, "lower_mark_eV": -3.0, "upper_mark_eV": -0.3}}, "shares_within_0.3_eV_of_the_valence_band_top_percent": {"O 2p": 97, "Nb 4d": 1, "the rest": 2}, "shares_within_0.3_eV_of_the_conduction_band_bottom_percent": {"Sc 3d": 44, "Nb 4d": 42, "O 2p": 9, "the rest": 6}, "shares_of_the_highest_filled_state_percent": {"O 2p": 98, "the rest": 1}, "shares_of_the_lowest_empty_state_percent": {"Nb 4d": 44, "Sc 3d": 44, "O 2p": 6, "the rest": 6}}, "structure": {"cell": {"a": 6.034, "c": 7.834}, "sites": [["Rb", "1a", 0, 0, 0], ["Rb", "2d", "1/3", "2/3", 0.3111], ["Sc", "1b", 0, 0, 0.5], ["Nb", "2d", "1/3", "2/3", 0.742], ["O", "2d", "1/3", "2/3", 0.9703], ["O", "6i", 0.1652, 0.8348, 0.6591]], "relaxed_in": "r²SCAN", "starting_structure": "a calculated one, made by putting other elements into a structure from the Materials Project or the Crystallography Open Database and relaxing it with the learned potential PET-OMat"}, "ground_state": {"method": "r²SCAN", "program": "our DFT code", "energy_above_hull_meV_per_atom": 18, "magnetic_order": "none"}, "notes_on_the_results": {"notes": ["The highest energy at which Rb 4p holds most of the states is −8.54 eV, and the next band begins 5.00 eV above that."]}, "run_times": {"this_property": ["Our DFT code, r²SCAN single point with density of states (14 atoms, 100 k-points, 847-point k-mesh for the density of states): 10 s on 16 vCPUs (AMD EPYC)."]}}